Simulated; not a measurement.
{"film": "amorphous In–Ga–Sn oxide (In:Ga:Sn = 1:1:1)", "defect": "one added H", "series": "Added H atoms in amorphous In–Ga–Sn oxide (In:Ga:Sn = 1:1:1), from site to site", "method": "Plane-wave PAW DFT in our DFT code, at the one k-point (¼, ¼, ¼) and at the film's own fixed lattice. r²SCAN found the structures, with the middle of a smooth cutoff at 330 eV in the searches and then at 540 eV. HSE06, DD-PBE0 and HISS are single points at those structures, at 510 eV. DD-PBE0 has 1/ε∞ = 0.269 of exact exchange, by the film's calculated ε∞, and HISS is a double range-separated hybrid. An even number of electrons was relaxed without spin, and then tested for a lower magnetic state in r²SCAN, but in the hybrids only at saddles with a narrow gap. \"HSE06, relaxed\" is no single point, but has each structure converged again in HSE06. At each charge DFT relaxed starting structures about the site, and for a full shell that stayed there a learned potential proposed more. The lowest form at the site was taken, which needn't be the lowest in the cell. Where hops were searched, it then settled, step by step, into any lower minimum that it reaches with its electrons kept, either over less than 0.2 eV or, if that minimum is no hop away, by a way no higher than its lowest hop. Values are for the settled form unless they say otherwise. H was searched throughout one sphere, of radius 3.5 Å about an O, so its forms lie at different places. At +1 it's a hydroxyl. At −1 it was searched as H⁻ on metal, and separately as a hydroxyl beside two electrons that metals trap within 4.2 Å of the H, and a level takes the lower of those in each method unless it says otherwise. That second search mostly began by drawing two metals together as the O between them made way, or by making room for a lone pair on any Sn, Sb or Ge. It had no learned potential, hops or settling, so how fast its form arises is unknown, and charge 0 wasn't started from it. A hop moves an O or H by over 1.5 Å to another site, or changes what an H is bonded to. It keeps any trapped electrons at every minimum and saddle on its way, and in r²SCAN has a barrier back of at least 0.15 eV. Its barrier is r²SCAN's highest saddle over the start, with no zero-point energy or correction for images. Where it has several, those within 0.1 eV of that one were tested too, and some lower ones, as where its prefactor is large. Its rate adds the waiting time over any of them that lengthens the wait by a quarter or more in some method. An untested one may still be the slowest. A rate is along that one way, and counts no time in any minimum but the start. A hop's end may fall further. A single hop may be undone, so these aren't the activation energies of diffusion. Climbing-image nudged elastic bands (NEBs) ran towards the likeliest neighbouring minima. A saddle was sought at each hump, and any that converged was relaxed down both sides, until saddles, or NEBs with no hump, joined the two ends, or a few rounds had run. The lowest hops found are given, with each sort of end in turn. Rates are from harmonic transition-state theory with quantum modes and no thermal expansion, times Skodje and Truhlar's tunnelling factor for a parabolic barrier. A prefactor is one saddle's rate divided by exp(−barrier/kT), so it includes the zero-point energy, which the barrier leaves out. Every method's rate has r²SCAN's prefactor, in which any other mode within 15 cm⁻¹ of zero counts as 15. The modes are the whole cell's, at the lower cutoff. Structures and charges are r²SCAN's. A metal counts as bonded to O and to H within 2.65 and 2.45 Å for In, 2.35 and 2.2 Å for Ga and 2.6 and 2.35 Å for Sn. A bond to O is broken or made if it passes that by 0.15 Å on both sides. Coordinates are in Å from the O, the vacant site, the H or the middle of two H.", "film's_making": "The film is modelled by 6 cubic and periodic cells of 152 atoms, with no surface and no hydrogen of their own. They're fully oxidised (In at +3, Ga at +3, Sn at +4), so no cation dopes them, and they have no carriers. A learned potential cooled each from a melt, at 30 K/ps from 1,900 to 700 K, at no pressure. Its cations began mixed at random, and cells so small can't show whether they would separate. r²SCAN relaxed the cells to zero pressure, though a cube keeps a shear stress, mostly of 1 to 2 GPa, and aged them: it put a vacancy (neutral, and +2) or a proton at each O, or a hydride beside each metal atom, relaxed, undid that and relaxed again, and kept forms that were over 0.04 eV lower with no O–O or metal–metal bond. A wider search can still find lower ones. A sputtered or ALD film isn't made so, and its structure may differ.", "known_errors": "A random sample of defects was repeated, across some tens of amorphous oxides of In or Sn with various other cations. At the same structures, 55 r²SCAN barriers differed in VASP by 0.04 eV (root mean square; 5% of their mean). Against the RPA at the same structures, 227 barriers differed by 14% of their mean in r²SCAN, 8% in HSE06, 7% in DD-PBE0 and 18% in HISS (root mean squares). On average r²SCAN's were 7% lower, and HISS's 7% higher. The following tests are of the same methods in amorphous In–Ga–Zn oxides, and not in this film. At 34 sites r²SCAN's search was repeated with twice the effort and another seed. Of their 50 lowest barriers, 37 stayed within 0.05 eV. The rest moved by a median of 24%, and three several-fold, mostly as the defect began in another form. At the full cutoff and with opposite finite differences, 12 hops' r²SCAN prefactors moved by 0.08 of a decade (root mean square; 20%), but the harmonic approximation itself wasn't tested. Converged again in cells eight times as large, in r²SCAN at the lower cutoff, 61 barriers moved by 0.10 eV (root mean square; 12% of their mean), and most where the defect rearranges the film widely. Nine more had saddles whose filled level lay over r²SCAN's conduction edge or within 0.3 eV of it, and at least four of those ionised. Even with their electrons kept at the defect, the nine fell by 25% on average (17% in HSE06 at those structures), and two by over 75%. ", "lab_check": "Nothing that this method gives for defects in this film has been checked against measurements. Against six measured amorphous oxides with Sn or Mg, HSE06's gaps were on average 31% too narrow, and HISS's and DD-PBE0's 12 and 15% off (root mean squares). What follows is of the same method in oxides of In, Ga and Zn alone. We found no measurement of single hops in a film, or of H⁻'s, so only H⁺'s long-range diffusion was tested. For H⁺ in crystalline In₂O₃, HSE06's diffusivity at 450 °C was 6 times the measured one, within our bar of 30 times, but its activation energy was 44% (0.21 eV) too high, which misses our bar of 25%. In amorphous InGaZnO₄, HSE06's diffusivity (a geometric mean of eight cells) was off from four measured ones by a factor of 12 (from the logarithms' root mean square), within the bar of 30, being about 12 times too low at 100 °C and 19 times too high at 400. Its activation energy was 54% (0.44 eV) over the slope through those four, which misses the bar of 25%, and the other methods' were 46 to 68% over. The search was widened after the first comparison, in which HSE06 had a factor of 14 and 61%. The four are from one study, by way of a later paper's figure, of films rich in H whose ratio we took to be 1:1:1, and don't lie on one line: deuterium's slope up to 200 °C is 0.89 eV, and H's from 300 °C is 1.29. In crystalline ZnO, where we set no bar as measured slopes disagree, HSE06's diffusivity at 300 °C was about 85 times two measured ones, which traps may lower. Models of films' anneals and transistors' drift that were built on like calculations have missed their tests against measurements.", "cell": {"atoms": "In19 Ga19 Sn19 O95", "side_Å": 12.55, "film's_density_g/cm³": 6.24}, "site": "cell 2, site 86, an O that was chosen at random, apart from its cell's others", "charges": [{"charge": "+1", "start": {"hydrogen_is": "a hydroxyl", "hydrogen": [{"nearest_O_Å": 0.97, "next_O_Å": 2.13, "between_those_O_Å": 2.88, "nearest_O's_metals": "Sn at 1.99 Å (6 O), In at 2.47 Å (6 O)", "Bader_charge_e": 0.61}]}, "search": "15 relaxations at neighbouring places, 44 NEBs and 47 saddles", "hops": [{"hop": "the proton moves to another O", "saddles_on_the_way": 1, "H_moves_Å": [3.02], "film's_change": {"furthest_move": "O by 0.36 Å"}, "saddle": {"its_unstable_mode_moves_most": "H", "hydrogen": [{"nearest_O_Å": 0.986, "next_O_Å": 1.92, "between_those_O_Å": 2.78, "nearest_O's_metals": "Sn at 2.06 Å (6 O), Sn at 2.06 Å (6 O)", "Bader_charge_e": 0.64}], "atoms_within_3.5_Å_of_the_moving_H_xyz": "H 0.00 0.00 0.00; O 0.98 -0.06 -0.13; O -1.68 -0.87 -0.32; O -0.72 0.53 1.83; O -0.29 1.51 -1.94; Sn 1.63 -2.01 -0.05; Sn -1.76 0.17 -1.94; Sn 2.00 0.77 -1.72; Ga -0.53 -1.19 2.43; O 0.31 -2.48 1.45; In -2.78 0.32 1.11; In 0.48 2.11 2.28; O -0.32 -0.93 -3.02; O 0.43 -3.19 -1.19; O 2.73 -1.33 -1.62; O 0.13 3.43 0.38", "imaginary_wavenumber_cm⁻¹": 186}, "end": {"hydrogen_is": "a hydroxyl", "hydrogen": [{"nearest_O_Å": 1.04, "next_O_Å": 1.44, "between_those_O_Å": 2.47, "nearest_O's_metals": "Sn at 2.03 Å (6 O), Sn at 2.04 Å (6 O)", "Bader_charge_e": 0.65}]}, "end_over_the_start_eV": {"r²SCAN": 0.4, "HSE06": 0.43, "DD-PBE0": 0.45, "HISS": 0.56, "HSE06, relaxed": 0.44}, "barrier_eV": {"r²SCAN": 0.56, "HSE06": 0.58, "DD-PBE0": 0.59, "HISS": 0.68, "HSE06, relaxed": 0.6}, "barrier's_range_across_methods": {"eV": 0.12, "percent_of_their_mean": 19}, "zero-point_change_eV": -0.01, "rates": {"100 °C": {"prefactor_THz": 1.8, "log10_of_the_rate_per_second": {"r²SCAN": 4.7, "HSE06": 4.4, "DD-PBE0": 4.2, "HISS": 3.1, "HSE06, relaxed": 4.2}, "range_in_decades": 1.6, "H's_rate_over_D's": 1.2}, "250 °C": {"prefactor_THz": 1.6, "log10_of_the_rate_per_second": {"r²SCAN": 6.8, "HSE06": 6.6, "DD-PBE0": 6.5, "HISS": 5.7, "HSE06, relaxed": 6.5}, "range_in_decades": 1.1, "H's_rate_over_D's": 1.2}, "400 °C": {"prefactor_THz": 1.5, "log10_of_the_rate_per_second": {"r²SCAN": 8.0, "HSE06": 7.8, "DD-PBE0": 7.7, "HISS": 7.1, "HSE06, relaxed": 7.7}, "range_in_decades": 0.9, "H's_rate_over_D's": 1.2}}}, {"hop": "the proton moves to another O", "saddles_on_the_way": 2, "H_moves_Å": [4.16], "film's_change": {"furthest_move": "O by 1.04 Å", "move_over_0.5_Å": "3 O", "bonds_broken": "1 Sn–O"}, "saddle": {"its_unstable_mode_moves_most": "H", "hydrogen": [{"nearest_O_Å": 1.186, "next_O_Å": 1.24, "between_those_O_Å": 2.38, "nearest_O's_metals": "Ga at 1.80 Å (4 O), In at 2.12 Å (6 O)", "Bader_charge_e": 0.59}], "atoms_within_3.5_Å_of_the_moving_H_xyz": "H 0.00 0.00 0.00; O -0.41 1.07 0.32; O 0.72 -1.01 0.08; In 0.29 0.29 2.15; Sn 1.98 -0.24 -1.16; Ga -2.12 0.97 -0.24; O -2.81 -0.60 0.39; O 0.70 0.05 -2.81; O 2.05 1.68 -1.37; O -1.92 1.20 -2.04; O 2.42 0.37 2.37; O -1.53 -0.27 3.10", "imaginary_wavenumber_cm⁻¹": 731}, "end": {"hydrogen_is": "a hydroxyl", "hydrogen": [{"nearest_O_Å": 0.988, "next_O_Å": 1.71, "between_those_O_Å": 2.68, "nearest_O's_metals": "Ga at 1.86 Å (4 O), In at 2.25 Å (6 O)", "Bader_charge_e": 0.61}]}, "end_over_the_start_eV": {"r²SCAN": 0.34, "HSE06": 0.24, "DD-PBE0": 0.22, "HISS": 0.08, "HSE06, relaxed": 0.25}, "barrier_eV": {"r²SCAN": 0.96, "HSE06": 0.8, "DD-PBE0": 0.78, "HISS": 0.63, "HSE06, relaxed": 0.8}, "barrier's_range_across_methods": {"eV": 0.33, "percent_of_their_mean": 42}, "zero-point_change_eV": -0.03, "rates": {"100 °C": {"prefactor_THz": 13.0, "log10_of_the_rate_per_second": {"r²SCAN": 0.1, "HSE06": 2.3, "DD-PBE0": 2.6, "HISS": 4.6, "HSE06, relaxed": 2.2}, "range_in_decades": 4.5, "H's_rate_over_D's": 3.7}, "250 °C": {"prefactor_THz": 6.6, "log10_of_the_rate_per_second": {"r²SCAN": 3.6, "HSE06": 5.1, "DD-PBE0": 5.3, "HISS": 6.8, "HSE06, relaxed": 5.1}, "range_in_decades": 3.2, "H's_rate_over_D's": 2.7}, "400 °C": {"prefactor_THz": 4.5, "log10_of_the_rate_per_second": {"r²SCAN": 5.5, "HSE06": 6.7, "DD-PBE0": 6.8, "HISS": 7.9, "HSE06, relaxed": 6.6}, "range_in_decades": 2.5, "H's_rate_over_D's": 2.2}}}, {"hop": "the proton moves to another O", "saddles_on_the_way": 1, "H_moves_Å": [3.0], "film's_change": {"furthest_move": "O by 0.31 Å"}, "saddle": {"its_unstable_mode_moves_most": "H", "hydrogen": [{"nearest_O_Å": 1.17, "next_O_Å": 1.32, "between_those_O_Å": 2.37, "nearest_O's_metals": "Ga at 1.88 Å (4 O), In at 2.10 Å (5 O), In at 2.31 Å (6 O)", "Bader_charge_e": 0.62}], "atoms_within_3.5_Å_of_the_moving_H_xyz": "H 0.00 0.00 0.00; O 0.11 0.48 1.06; O -0.81 -0.70 -0.78; O 1.78 0.04 -0.91; In -2.15 0.39 0.57; Ga 0.25 -1.19 1.91; Sn -0.86 0.28 -2.47; O 1.12 -2.40 0.86; O -1.54 -1.52 1.84; In 1.25 2.17 1.57; O -2.46 1.23 -1.41; Sn 2.42 -1.83 -0.68; O 0.45 1.69 -2.71; O -2.03 2.38 1.36", "imaginary_wavenumber_cm⁻¹": 1058}, "end": {"hydrogen_is": "a hydroxyl", "hydrogen": [{"nearest_O_Å": 1.101, "next_O_Å": 1.31, "between_those_O_Å": 2.41, "nearest_O's_metals": "Ga at 1.90 Å (4 O), In at 2.12 Å (5 O), In at 2.38 Å (6 O)", "Bader_charge_e": 0.65}]}, "end_over_the_start_eV": {"r²SCAN": 0.43, "HSE06": 0.47, "DD-PBE0": 0.5, "HISS": 0.64, "HSE06, relaxed": 0.48}, "barrier_eV": {"r²SCAN": 1.08, "HSE06": 1.1, "DD-PBE0": 1.11, "HISS": 1.23, "HSE06, relaxed": 1.1}, "barrier's_range_across_methods": {"eV": 0.15, "percent_of_their_mean": 13}, "zero-point_change_eV": -0.1, "rates": {"100 °C": {"prefactor_THz": 140.0, "log10_of_the_rate_per_second": {"r²SCAN": -0.4, "HSE06": -0.7, "DD-PBE0": -0.9, "HISS": -2.4, "HSE06, relaxed": -0.7}, "range_in_decades": 2.0, "H's_rate_over_D's": 5.0}, "250 °C": {"prefactor_THz": 38.0, "log10_of_the_rate_per_second": {"r²SCAN": 3.2, "HSE06": 3.0, "DD-PBE0": 2.8, "HISS": 1.8, "HSE06, relaxed": 3.0}, "range_in_decades": 1.4, "H's_rate_over_D's": 3.1}, "400 °C": {"prefactor_THz": 20.0, "log10_of_the_rate_per_second": {"r²SCAN": 5.2, "HSE06": 5.1, "DD-PBE0": 5.0, "HISS": 4.1, "HSE06, relaxed": 5.1}, "range_in_decades": 1.1, "H's_rate_over_D's": 2.4}}}]}, {"charge": "−1", "start": {"hydrogen_is": "H on metal", "hydrogen": [{"nearest_O_Å": 2.415, "its_metals": "Ga at 1.58 Å (3 O), In at 1.94 Å (5 O)", "Bader_charge_e": -0.44}]}, "search": "22 relaxations at neighbouring places, 17 NEBs and 24 saddles", "ionising": "It can give electrons to the conduction band, as it becomes a hydroxyl. In r²SCAN the lowest such way found has its top 1.04 eV over the start. That is only an upper bound, and has no rate, since the band lies well over its true edge at this k-point.", "hops": [{"hop": "H moves among the metals", "saddles_on_the_way": 2, "H_moves_Å": [2.42], "film's_change": {"furthest_move": "O by 1.63 Å", "move_over_0.5_Å": "8 O, 1 Ga, 1 In and 1 Sn", "bonds_broken": "1 In–O, 3 Ga–O and 3 Sn–O", "bonds_made": "3 In–O, 2 Ga–O and 2 Sn–O"}, "saddle": {"its_unstable_mode_moves_most": "H", "hydrogen": [{"nearest_O_Å": 2.366, "its_metals": "Ga at 1.54 Å (3 O)", "Bader_charge_e": -0.37}], "atoms_within_3.5_Å_of_the_moving_H_xyz": "H 0.00 0.00 0.00; Ga 0.84 1.14 0.62; O 2.26 -0.53 -0.45; O -1.78 0.56 -1.54; O -0.24 -2.42 -0.35; O -0.59 2.13 1.21; In -1.46 -1.54 -1.81; O 1.95 0.67 2.06; O 0.93 1.49 -2.49; In -2.33 2.00 -0.01; O 2.05 2.45 -0.29; Sn 1.91 -0.33 -2.56; In -0.71 -2.70 1.69; In 2.37 -1.38 2.03", "imaginary_wavenumber_cm⁻¹": 88}, "end": {"hydrogen_is": "H on metal", "hydrogen": [{"nearest_O_Å": 2.614, "its_metals": "Ga at 1.59 Å (3 O), Sn at 2.23 Å (5 O)", "Bader_charge_e": -0.43}]}, "end_over_the_start_eV": {"r²SCAN": 0.18, "HSE06": 0.1, "DD-PBE0": 0.07, "HISS": -0.1, "HSE06, relaxed": 0.09}, "barrier_eV": {"r²SCAN": 0.79, "HSE06": 0.75, "DD-PBE0": 0.74, "HISS": 0.73, "HSE06, relaxed": 0.72}, "barrier's_range_across_methods": {"eV": 0.06, "percent_of_their_mean": 9}, "zero-point_change_eV": -0.02, "rates": {"100 °C": {"prefactor_THz": 43.0, "log10_of_the_rate_per_second": {"r²SCAN": 3.0, "HSE06": 3.5, "DD-PBE0": 3.6, "HISS": 3.8, "HSE06, relaxed": 3.9}, "range_in_decades": 0.9, "H's_rate_over_D's": 1.0}, "250 °C": {"prefactor_THz": 44.0, "log10_of_the_rate_per_second": {"r²SCAN": 6.1, "HSE06": 6.4, "DD-PBE0": 6.5, "HISS": 6.6, "HSE06, relaxed": 6.7}, "range_in_decades": 0.6, "H's_rate_over_D's": 1.0}, "400 °C": {"prefactor_THz": 44.0, "log10_of_the_rate_per_second": {"r²SCAN": 7.7, "HSE06": 8.0, "DD-PBE0": 8.1, "HISS": 8.2, "HSE06, relaxed": 8.2}, "range_in_decades": 0.5, "H's_rate_over_D's": 1.0}}}, {"hop": "from H on metal to a hydroxyl", "saddles_on_the_way": 1, "H_moves_Å": [2.5], "film's_change": {"furthest_move": "Ga by 0.46 Å"}, "saddle": {"its_unstable_mode_moves_most": "H", "hydrogen": [{"nearest_O_Å": 1.394, "next_O_Å": 2.14, "between_those_O_Å": 3.22, "nearest_O's_metals": "Ga at 1.89 Å (4 O), Ga at 2.16 Å (3 O), In at 2.19 Å (5 O)", "its_metals": "Ga at 1.71 Å (3 O), In at 2.41 Å (5 O)", "Bader_charge_e": 0.07}], "atoms_within_3.5_Å_of_the_moving_H_xyz": "H 0.00 0.00 0.00; O 1.19 0.73 0.06; Ga -0.31 0.77 -1.50; O -0.95 -1.20 1.49; In -1.42 -1.88 -0.51; In 2.21 -1.16 -0.36; O -2.49 1.01 1.01; O -1.30 2.26 -1.24; Ga 1.46 2.32 1.05; O 1.04 0.43 -2.76; O 1.01 -2.71 -1.09; O -0.12 2.39 2.07; O 1.90 -2.15 1.45; Sn 0.48 -1.57 2.81; O 1.52 0.24 3.02; Ga -2.36 -0.09 2.44; O -1.02 -1.86 -2.67", "imaginary_wavenumber_cm⁻¹": 1442}, "end": {"hydrogen_is": "a hydroxyl", "hydrogen": [{"nearest_O_Å": 0.995, "next_O_Å": 1.89, "between_those_O_Å": 2.82, "nearest_O's_metals": "Ga at 1.95 Å (4 O), Ga at 2.20 Å (3 O), In at 2.32 Å (5 O)", "Bader_charge_e": 0.62}], "trapped_electrons": {"of_the_highest_filled_level": "Ga with 3 O has 24% (and gains 0.77 e), In with 4 O has 11% (and gains 0.29 e)", "closest_of_those_metals": "Ga–In at 2.77 Å, against 4.59 in the perfect film"}}, "end_over_the_start_eV": {"r²SCAN": 0.39, "HSE06": 0.33, "DD-PBE0": 0.36, "HISS": 0.59, "HSE06, relaxed": 0.32}, "barrier_eV": {"r²SCAN": 1.82, "HSE06": 1.88, "DD-PBE0": 1.92, "HISS": 2.21, "HSE06, relaxed": 1.87}, "barrier's_range_across_methods": {"eV": 0.4, "percent_of_their_mean": 21}, "zero-point_change_eV": -0.11, "rates": {"100 °C": {"prefactor_THz": 5300.0, "log10_of_the_rate_per_second": {"r²SCAN": -8.8, "HSE06": -9.6, "DD-PBE0": -10.3, "HISS": -14.2, "HSE06, relaxed": -9.5}, "range_in_decades": 5.4, "H's_rate_over_D's": 7.0}, "250 °C": {"prefactor_THz": 870.0, "log10_of_the_rate_per_second": {"r²SCAN": -2.6, "HSE06": -3.2, "DD-PBE0": -3.6, "HISS": -6.4, "HSE06, relaxed": -3.0}, "range_in_decades": 3.8, "H's_rate_over_D's": 2.6}, "400 °C": {"prefactor_THz": 480.0, "log10_of_the_rate_per_second": {"r²SCAN": 1.1, "HSE06": 0.6, "DD-PBE0": 0.3, "HISS": -1.9, "HSE06, relaxed": 0.7}, "range_in_decades": 3.0, "H's_rate_over_D's": 2.0}}, "notes": ["At the end, in r²SCAN, the highest filled level lies over the conduction edge or within 0.3 eV of it, so in a larger cell the band may take its electrons."]}]}], "note_on_the_runs": "A run of rough relaxations has up to four, with the time of all and the steps of the longest.", "run_times": ["rough r²SCAN relaxations of a search, in our DFT code, 11 runs (153 atoms): 231 to 872 s each on 4 vCPUs (AMD EPYC, AMD EPYC 9755, Intel Xeon).", "rough r²SCAN bands, with their saddles and descents, in our DFT code, 61 runs (153 atoms): 160 to 9,233 s each on 4 vCPUs (AMD EPYC, AMD EPYC 9755, Intel Xeon).", "r²SCAN saddle search and single point, in our DFT code, 6 runs (153 atoms): 200 to 347 s each on 8 vCPUs (AMD EPYC, Intel Xeon).", "single points in HSE06, DD-PBE0, HISS, with the search for lower states, in our DFT code, 10 runs (153 atoms): 36 to 66 s each on one H100.", "HSE06 saddle search and single point, in our DFT code, 5 runs (153 atoms): 28 to 45 s each on one H100.", "r²SCAN relaxation and single point, in our DFT code, 5 runs (153 atoms): 188 to 576 s each on 8 vCPUs (Intel Xeon).", "HSE06 relaxation and single point, in our DFT code, 5 runs (153 atoms): 22 to 38 s each on one H100.", "the whole cell's rough r²SCAN force constants, by finite differences, in our DFT code, 7 runs (153 atoms): 135 to 224 s each on one H100."]}